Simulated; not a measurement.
{"formula": "CuSbS2", "space_group": "Pnma", "property": "relaxed structure and ground state", "method": {"name": "revPBE", "program": "dft", "in_general": "The crystal is relaxed with density functional theory in a plane-wave PAW code, using revPBE, a GGA functional, with spin. DFT starts from a learned potential's guess (PET-MAD or PET-OMat) where that lies near the starting structure, and from the starting structure too where the guess goes far. A few collinear magnetic orders are tried wherever a moment survives, and the relaxation keeps the starting symmetry unless such an order lowers it. All this is at 0 K, for perfectly ordered crystals, without zero-point energy, spin–orbit coupling, a Hubbard U or long-range dispersion forces."}, "values": {"volume_Å3_per_atom": 22.05, "density_g_per_cm3": 4.7, "formation_energy_eV_per_atom": -0.199, "band_gap_eV": 0.79, "least_direct_gap_eV": 0.8, "magnetic_order": "none"}, "structure": {"cell": {"a": 6.203, "b": 3.867, "c": 14.71}, "sites": [["Cu", "4c", 0.2566, 0.25, 0.1718], ["Sb", "4c", 0.2618, 0.25, 0.934], ["S", "4c", 0.1303, 0.25, 0.3219], ["S", "4c", 0.3693, 0.25, 0.598]], "relaxed_in": "revPBE", "starting_structure": "a measured one from the Crystallography Open Database", "before_relaxation": {"space_group": "Pnma", "cell": {"a": 6.016, "b": 3.797, "c": 14.499}, "sites": [["Cu", "4c", 0.2463, 0.25, 0.1721], ["Sb", "4c", 0.2755, 0.25, 0.9364], ["S", "4c", 0.131, 0.25, 0.3213], ["S", "4c", 0.376, 0.25, 0.596]]}}, "measured": ["Measured at an unlisted temperature: a = 6.016 Å, b = 3.797 Å and c = 14.499 Å (Razmara et al., Mineralogical Magazine, 1997; COD 9009503). The relaxed volume is 6.5% larger. In the measured cell, the relaxed fractional coordinates put every atom within 0.09 Å of its measured place."], "notes_on_the_results": {"notes": ["Relaxed CuSbS₂: space group Pnma, 16 atoms in the primitive cell, 22.05 Å³ per atom, 4.70 g/cm³", "Neighbours: Cu has 4 S (1 at 2.32, 1 at 2.34 and 2 at 2.35 Å) [CuS₄ tetrahedron]. Sb has 5 S (1 at 2.48, 2 at 2.63 and 2 at 3.20 Å) [SbS₃ trigonal pyramid; 1 more S at 3.80 Å]. S1 has 2 Cu at 2.32 and 2.34 Å (112° apart) and 2 Sb at 2.63 Å. S2 has 2 Cu at 2.35 Å and 3 Sb (1 at 2.48 and 2 at 3.20 Å). The shortest Cu–Sb distance is 3.50 Å, Cu–Cu 3.86 Å and Sb–Sb 3.87 Å.", "The strongest bonds, judged by their lengths, form layers, and the shortest contact between those is Sb–S at 3.20 Å.", "Formation energy: −0.199 eV per atom, from fcc Cu (space group Fm-3m), rhombohedral Sb (space group R-3m) and orthorhombic S₈ (space group Fddd).", "Magnetism: no moments survive from a start with parallel spins.", "Band gap (revPBE): 0.79 eV, indirect, from Γ to a point near k = (0.14, 0, 0). At their nearest, the two edges' k-points lie 0.14 Å⁻¹ apart. The least direct gap is 0.80 eV, at a point near k = (0.14, 0, 0). Here k is in the reciprocal axes of the conventional cell."]}, "run_times": {"this_calculation": ["revPBE single point, 2 runs (16 atoms): 13 s (128 k-points) and 16 s (24 k-points, spin-polarised) on 4 vCPUs (AMD EPYC).", "revPBE relaxation (16 atoms, 56 k-points, 14 steps): 1.8 min on 4 vCPUs (AMD EPYC).", "revPBE relaxation (16 atoms, 112 k-points, 2 steps): 8 s on 16 vCPUs (AMD EPYC).", "revPBE single point with band energies (16 atoms, 80 k-points, bands at 103 k-points): 9 s on 16 vCPUs (AMD EPYC).", "revPBE single point with band energies, 2 runs (16 atoms, 80 k-points): 11 s (bands at 12 k-points) and 12 s (bands at 13 k-points) on 4 vCPUs (AMD EPYC).", "Together these used 15 vCPU-minutes."]}}